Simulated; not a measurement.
{"material": "TiAl₂ on AlGaAs₂(110)", "family": "metallic compounds on III–V and II–VI semiconductors", "design": {"semiconductor": "AlGaAs2", "face": "(110)", "contact": "TiAl2"}, "name": "TiAl₂ on AlGaAs₂(110)", "semiconductor": "AlGaAs2", "semiconductor_face": "(110)", "contact": "TiAl2", "contact_structure": "relaxed from COD 1528043", "contact_space_group": "Cmmm", "spin": "none, so any magnetic order is left out", "terminating_element": null, "segregated_element": null, "method": "Periodic cells of alternating semiconductor and contact, each with two interfaces and its own orientation of the contact, which takes the strain. The learned potential PET-MAD chose each cell's endings and arrangement. Our DFT code then relaxed all but the semiconductor's middle in r²SCAN (PAW, 480 eV). A barrier joins r²SCAN's Fermi level to the bulk's HSE06 band edges through the electrostatic potential in that middle, with spin–orbit coupling in the valence edge. It and the interface energy are means of the cell's two interfaces. The interface energy is against the bulk semiconductor and the strained contact, whose strain energy is the learned potential's, at the chemical potentials given, which are in the middle of any range that is left free, and against the pure element for any added atoms. That with no reservoir has each cell at the potentials that favour it least, of those that the two crystals allow with the difference between the two mixed elements held as given. A relaxation has settled once its forces are under 0.12 eV/Å and the next step promises under 0.03 eV, or once they are under 0.35 eV/Å and two steps have gained under 0.03 eV.", "check_against_measurements": {"summary": "This method failed its comparison with measurements on such contacts. Against 47 published barriers of cleanly laid contacts on III–V crystals, nearly all pure metals and two on an antimony-covered face, it was 0.30 eV off (root mean square), and 0.19 eV too low on average. The difference between two contacts on one crystal was 0.22 eV off, which is worse than the 0.17 eV of predicting none, though the difference between two semiconductors under one metal did beat that. These compounds, the ordered alloys and interface energies are unchecked. So these values are this method's, and aren't known to be a real contact's.", "properties": {}}, "notes": ["arsenic's chemical potential is against its layers as r²SCAN relaxed them, which lie much further apart than in grey arsenic", "every interface is clean and at 0 K; the search lets the outer 3 to 4 Å of each crystal mix, which for a reactive metal can take up most or all of the contact, as that may be only 11 Å thick", "the search is short and can miss the lowest arrangement, and the barriers have no image lowering or band bending", "the k-mesh is shifted to leave out the zone's centre, so states at a band's very edge aren't sampled; a negative barrier means that the Fermi level lies in the band, and its size is rough", "VASP supplied the band edges' small steps from the k-mesh to the true extrema, and the spin–orbit shift", "the two mixed elements' chemical potentials differ as the energies of formation of AlAs and GaAs do, or as nearly as the contact allows", "AlGaAs₂ is an ordered crystal, which stands for the alloy with equal parts", "a parent compound's calculated gap is 0.2 to 0.4 eV too narrow, so this crystal's is probably narrower than the real alloy's"], "electron_barrier_eV": 0.66, "hole_barrier_eV": 1.08, "hse06_band_gap_eV": 1.74, "interface_energy_J_per_m2": 0.91, "interface_energy_with_no_reservoir_J_per_m2": 1.13, "values_are": "means over the cells", "cells_without_a_result": 0, "barrier_standard_error_eV": 0.07, "barrier_standard_error_is": "from the 0.14 eV by which such a contact's cells usually scatter", "chemical_potentials_against_the_elements_eV": {"Al": -0.53, "Ga": -0.18, "As": -0.71, "Ti": -0.36}, "cells": [{"contact_face": "(010)", "contact_strains_percent": [0.6, -3.5], "area_angstrom2": 91.0, "formula": "Al88As60Ga32Ti37", "electron_barrier_eV": 0.69, "hole_barrier_eV": 1.05, "interface_energy_J_per_m2": 1.01, "k_mesh": [4, 2, 1], "largest_force_eV_per_angstrom": 0.091, "relaxation_settled": true, "thickest_mixed_layer_angstrom": 0.4, "contact_atoms": 97, "contact_atoms_over_3.6_angstrom_from_the_semiconductors": 72, "structure_from_the_learned_potential": {"lattice_angstrom": [[8.029, 0.0, 0.0], [0.0, 11.333, 0.0], [-0.664, 3.276, 46.794]], "species": ["Ti", "Ti", "Ti", "Ti", "Al", "Ti", "Al", "Al", "Ti", "Al", "Al", "Al", "Al", "Al", "Al", "Al", "Al", "Al", "Ti", "Ti", "Ti", "Ti", "Ti", "Ti", "Ga", "As", "As", "As", "As", "Ga", "Ga", "Ga", "Ti", "Al", "Al", "Al", "As", "As", "Al", "As", "As", "As", "As", "As", "As", "Ga", "Ga", "Ga", "Ga", "Al", "Al", "Al", "Al", "As", "As", "As", "As", "Ga", "As", "Ga", "As", "Ga", "As", "Ga", "As", "Al", "Al", "Al", "Al", "As", "As", "As", "As", "Ga", "As", "Ga", "As", "Ga", "As", "Ga", "As", "Al", "Al", "Al", "Al", "As", "As", "As", "As", "Ga", "As", "Ga", "As", "Ga", "As", "Ga", "As", "Al", "Al", "Al", "Al", "As", "As", "As", "As", "Ga", "As", "Ga", "As", "Ga", "As", "Ga", "As", "As", "As", "As", "As", "Al", "Al", "Al", "Al", "Ga", "Ga", "Ga", "Ga", "As", "As", "As", "As", "Al", "Al", "As", "As", "As", "As", "Al", "Al", "As", "As", "Ga", "Ga", "Ga", "Ga", "As", "As", "Ti", "Ti", "Ti", "Ti", "Ti", "Ti", "Al", "Al", "Al", "Al", "Al", "Al", "Al", "Al", "Al", "Al", "Ti", "Ti", "Al", "Al", "Ti", "Ti", "Ti", "Ti", "Al", "Al", "Al", "Al", "Al", "Al", "Al", "Al", "Al", "Al", "Al", "Al", "Ti", "Ti", "Ti", "Ti", "Ti", "Ti", "Al", "Al", "Al", "Al", "Al", "Al", "Al", "Al", "Al", "Al", "Al", "Al", "Ti", "Ti", "Ti", "Ti", "Ti", "Ti", "Al", "Al", "Al", "Al", "Al", "Al", "Al", "Al", "Al", "Al", "Al", "Al"], "cartesian_positions_angstrom": [[2.662, 1.798, -18.392], [6.662, 1.798, -18.4], [2.682, 5.593, -18.366], [6.69, 5.591, -18.314], [4.667, 3.702, -18.244], [2.665, 9.365, -18.289], [4.662, 11.227, -18.215], [0.667, 3.687, -18.233], [6.68, 9.361, -18.266], [0.647, 11.245, -18.205], [4.691, 7.497, -18.169], [0.661, 7.482, -18.154], [4.648, 1.822, -16.432], [0.657, 1.835, -16.393], [4.691, 5.564, -16.346], [0.75, 5.5, -16.358], [0.664, 9.41, -16.209], [4.669, 9.4, -16.173], [2.7, 7.48, -16.131], [2.621, 11.312, -16.134], [6.689, 3.591, -16.149], [6.631, 11.322, -16.131], [2.683, 3.648, -16.067], [6.749, 7.431, -16.0], [4.779, 3.892, -14.381], [0.822, 7.324, -14.253], [4.769, 7.321, -14.309], [2.497, 1.69, -14.169], [6.609, 1.649, -14.133], [7.681, 4.863, -14.136], [0.514, 11.177, -14.16], [4.509, 11.271, -14.142], [2.798, 5.704, -13.98], [5.87, 8.53, -12.215], [1.88, 8.525, -12.168], [2.106, 2.711, -11.952], [3.929, 9.982, -12.088], [7.943, 9.955, -12.077], [6.103, 2.77, -11.95], [0.106, 4.162, -11.886], [4.037, 4.243, -11.997], [6.072, 7.13, -10.157], [2.056, 7.121, -10.123], [1.985, 1.337, -9.976], [5.982, 1.363, -9.988], [0.049, 5.716, -10.002], [3.986, 11.274, -9.996], [7.986, 11.288, -10.013], [4.082, 5.725, -10.001], [6.034, 8.475, -8.05], [2.016, 8.486, -8.036], [1.999, 2.838, -8.019], [6.016, 2.838, -8.015], [8.024, 4.258, -8.034], [4.013, 4.252, -8.043], [4.026, 9.868, -8.011], [0.001, 9.879, -8.024], [8.029, 0.0, -6.022], [6.022, 7.089, -6.022], [8.029, 5.667, -6.022], [6.022, 1.422, -6.022], [4.015, 0.0, -6.022], [2.007, 7.089, -6.022], [4.015, 5.667, -6.022], [2.007, 1.422, -6.022], [6.022, 8.5, -4.015], [6.022, 2.833, -4.015], [2.007, 8.5, -4.015], [2.007, 2.833, -4.015], [8.029, 9.911, -4.015], [8.029, 4.245, -4.015], [4.015, 9.911, -4.015], [4.015, 4.245, -4.015], [8.029, 0.0, -2.007], [6.022, 7.089, -2.007], [8.029, 5.667, -2.007], [6.022, 1.422, -2.007], [4.015, 0.0, -2.007], [2.007, 7.089, -2.007], [4.015, 5.667, -2.007], [2.007, 1.422, -2.007], [6.022, 8.5, 0.0], [6.022, 2.833, 0.0], [2.007, 8.5, 0.0], [2.007, 2.833, 0.0], [8.029, 9.911, 0.0], [8.029, 4.245, 0.0], [4.015, 9.911, 0.0], [4.015, 4.245, 0.0], [8.029, 0.0, 2.007], [6.022, 7.089, 2.007], [8.029, 5.667, 2.007], [6.022, 1.422, 2.007], [4.015, 0.0, 2.007], [2.007, 7.089, 2.007], [4.015, 5.667, 2.007], [2.007, 1.422, 2.007], [6.022, 8.5, 4.015], [6.022, 2.833, 4.015], [2.007, 8.5, 4.015], [2.007, 2.833, 4.015], [8.029, 9.911, 4.015], [8.029, 4.245, 4.015], [4.015, 9.911, 4.015], [4.015, 4.245, 4.015], [8.029, 0.0, 6.022], [6.022, 7.089, 6.022], [8.029, 5.667, 6.022], [6.022, 1.422, 6.022], [4.015, 0.0, 6.022], [2.007, 7.089, 6.022], [4.015, 5.667, 6.022], [2.007, 1.422, 6.022], [8.026, 9.898, 8.037], [4.011, 9.898, 8.037], [4.012, 4.249, 8.046], [-0.003, 4.249, 8.046], [6.019, 2.826, 8.013], [2.004, 2.827, 8.013], [2.003, 8.506, 8.026], [6.018, 8.506, 8.026], [4.009, 5.741, 10.002], [8.023, 5.741, 10.002], [-0.004, 11.253, 10.087], [4.011, 11.253, 10.088], [6.018, 1.348, 9.983], [2.004, 1.348, 9.983], [2.002, 7.143, 10.08], [6.017, 7.143, 10.08], [6.014, 2.915, 11.817], [1.999, 2.915, 11.817], [4.006, 4.285, 11.96], [8.021, 4.285, 11.96], [8.024, 9.87, 12.193], [4.01, 9.87, 12.193], [2.002, 8.426, 12.183], [6.017, 8.427, 12.183], [2.005, 1.659, 13.848], [6.02, 1.659, 13.848], [-0.003, 11.479, 14.093], [4.012, 11.479, 14.093], [8.019, 5.249, 14.222], [4.004, 5.249, 14.222], [6.014, 7.02, 14.282], [1.999, 7.02, 14.283], [1.999, 5.187, 16.215], [6.014, 5.187, 16.215], [6.013, 1.211, 16.224], [1.998, 1.211, 16.224], [1.998, 8.808, 16.279], [6.013, 8.808, 16.279], [8.022, 3.197, 16.341], [4.007, 3.197, 16.341], [4.005, 7.051, 16.503], [8.02, 7.051, 16.503], [4.005, 10.664, 16.508], [8.02, 10.664, 16.508], [8.02, 5.084, 18.29], [4.006, 5.084, 18.29], [8.021, 1.313, 18.292], [4.006, 1.313, 18.292], [2.0, 3.217, 18.42], [6.014, 3.217, 18.42], [8.02, 8.849, 18.385], [4.005, 8.849, 18.385], [6.014, 6.978, 18.504], [2.0, 6.978, 18.504], [6.014, 10.73, 18.514], [2.0, 10.73, 18.514], [6.016, 1.32, 20.392], [2.002, 1.32, 20.392], [6.016, 5.076, 20.404], [2.001, 5.076, 20.404], [6.016, 8.857, 20.452], [2.001, 8.857, 20.452], [4.007, 10.759, 20.432], [8.022, 10.76, 20.432], [4.007, 3.199, 20.389], [8.022, 3.199, 20.389], [4.007, 6.963, 20.438], [8.021, 6.963, 20.438], [6.016, 10.768, 22.34], [2.002, 10.768, 22.34], [6.016, 3.193, 22.327], [2.002, 3.193, 22.327], [6.017, 6.961, 22.347], [2.001, 6.961, 22.347], [4.008, 1.315, 22.499], [8.023, 1.315, 22.499], [4.008, 5.074, 22.504], [8.022, 5.073, 22.504], [4.009, 8.866, 22.517], [8.023, 8.866, 22.517], [4.009, 10.759, 24.43], [8.023, 10.758, 24.432], [4.008, 3.185, 24.424], [8.02, 3.185, 24.425], [4.01, 6.975, 24.422], [8.021, 6.975, 24.422], [6.017, 1.299, 24.595], [2.0, 1.3, 24.595], [6.016, 5.074, 24.594], [2.0, 5.074, 24.591], [6.018, 8.878, 24.601], [2.002, 8.876, 24.597], [6.015, 3.172, 26.52], [1.999, 3.176, 26.514], [6.018, 6.983, 26.507], [2.002, 6.977, 26.496], [6.02, 10.758, 26.548], [2.005, 10.762, 26.533], [4.01, 1.3, 26.529], [8.02, 1.299, 26.535], [4.004, 5.075, 26.495], [8.02, 5.076, 26.497], [4.015, 8.876, 26.516], [8.025, 8.874, 26.52]]}, "structure_relaxed_in_r2scan": {"lattice_angstrom": [[8.029, 0.0, 0.0], [0.0, 11.333, 0.0], [-0.656, 3.258, 46.808]], "species": ["Ti", "Ti", "Ti", "Ti", "Al", "Ti", "Al", "Al", "Ti", "Al", "Al", "Al", "Al", "Al", "Al", "Al", "Al", "Al", "Ti", "Ti", "Ti", "Ti", "Ti", "Ti", "Ga", "As", "As", "As", "As", "Ga", "Ga", "Ga", "Ti", "Al", "Al", "Al", "As", "As", "Al", "As", "As", "As", "As", "As", "As", "Ga", "Ga", "Ga", "Ga", "Al", "Al", "Al", "Al", "As", "As", "As", "As", "Ga", "As", "Ga", "As", "Ga", "As", "Ga", "As", "Al", "Al", "Al", "Al", "As", "As", "As", "As", "Ga", "As", "Ga", "As", "Ga", "As", "Ga", "As", "Al", "Al", "Al", "Al", "As", "As", "As", "As", "Ga", "As", "Ga", "As", "Ga", "As", "Ga", "As", "Al", "Al", "Al", "Al", "As", "As", "As", "As", "Ga", "As", "Ga", "As", "Ga", "As", "Ga", "As", "As", "As", "As", "As", "Al", "Al", "Al", "Al", "Ga", "Ga", "Ga", "Ga", "As", "As", "As", "As", "Al", "Al", "As", "As", "As", "As", "Al", "Al", "As", "As", "Ga", "Ga", "Ga", "Ga", "As", "As", "Ti", "Ti", "Ti", "Ti", "Ti", "Ti", "Al", "Al", "Al", "Al", "Al", "Al", "Al", "Al", "Al", "Al", "Ti", "Ti", "Al", "Al", "Ti", "Ti", "Ti", "Ti", "Al", "Al", "Al", "Al", "Al", "Al", "Al", "Al", "Al", "Al", "Al", "Al", "Ti", "Ti", "Ti", "Ti", "Ti", "Ti", "Al", "Al", "Al", "Al", "Al", "Al", "Al", "Al", "Al", "Al", "Al", "Al", "Ti", "Ti", "Ti", "Ti", "Ti", "Ti", "Al", "Al", "Al", "Al", "Al", "Al", "Al", "Al", "Al", "Al", "Al", "Al"], "cartesian_positions_angstrom": [[2.647, 1.818, -18.438], [6.649, 1.827, -18.438], [2.677, 5.596, -18.385], [6.678, 5.599, -18.324], [4.652, 3.722, -18.246], [2.653, 9.393, -18.316], [4.654, 11.252, -18.22], [0.656, 3.705, -18.24], [6.669, 9.396, -18.303], [0.637, 11.27, -18.211], [4.68, 7.519, -18.162], [0.652, 7.504, -18.152], [4.628, 1.827, -16.475], [0.636, 1.853, -16.428], [4.675, 5.592, -16.331], [0.74, 5.525, -16.364], [0.646, 9.453, -16.245], [4.667, 9.434, -16.195], [2.683, 7.502, -16.156], [2.593, 11.356, -16.149], [6.666, 3.607, -16.144], [6.615, 11.38, -16.143], [2.667, 3.663, -16.077], [6.762, 7.471, -16.001], [4.71, 3.849, -14.428], [0.833, 7.343, -14.264], [4.765, 7.356, -14.33], [2.545, 1.641, -14.13], [6.579, 1.61, -14.075], [7.677, 4.914, -14.147], [0.56, 11.158, -14.185], [4.545, 11.277, -14.142], [2.798, 5.753, -13.978], [5.882, 8.522, -12.221], [1.919, 8.49, -12.148], [2.122, 2.72, -11.962], [3.939, 9.972, -12.085], [7.967, 9.921, -12.093], [6.091, 2.77, -11.94], [0.1, 4.148, -11.89], [4.037, 4.258, -11.986], [6.068, 7.124, -10.152], [2.053, 7.114, -10.087], [1.985, 1.338, -9.978], [5.99, 1.353, -9.978], [0.048, 5.711, -10.014], [3.988, 11.27, -10.01], [7.995, 11.272, -10.039], [4.078, 5.718, -9.991], [6.035, 8.478, -8.064], [2.015, 8.49, -8.039], [1.998, 2.834, -8.031], [6.019, 2.836, -8.024], [8.025, 4.26, -8.03], [4.014, 4.252, -8.026], [4.026, 9.879, -8.005], [0.003, 9.889, -8.017], [8.029, 0.0, -6.022], [6.022, 7.089, -6.022], [8.029, 5.667, -6.022], [6.022, 1.422, -6.022], [4.015, 0.0, -6.022], [2.007, 7.089, -6.022], [4.015, 5.667, -6.022], [2.007, 1.422, -6.022], [6.022, 8.5, -4.015], [6.022, 2.833, -4.015], [2.007, 8.5, -4.015], [2.007, 2.833, -4.015], [8.029, 9.911, -4.015], [8.029, 4.245, -4.015], [4.015, 9.911, -4.015], [4.015, 4.245, -4.015], [8.029, 0.0, -2.007], [6.022, 7.089, -2.007], [8.029, 5.667, -2.007], [6.022, 1.422, -2.007], [4.015, 0.0, -2.007], [2.007, 7.089, -2.007], [4.015, 5.667, -2.007], [2.007, 1.422, -2.007], [6.022, 8.5, 0.0], [6.022, 2.833, 0.0], [2.007, 8.5, 0.0], [2.007, 2.833, 0.0], [8.029, 9.911, 0.0], [8.029, 4.245, 0.0], [4.015, 9.911, 0.0], [4.015, 4.245, 0.0], [8.029, 0.0, 2.007], [6.022, 7.089, 2.007], [8.029, 5.667, 2.007], [6.022, 1.422, 2.007], [4.015, 0.0, 2.007], [2.007, 7.089, 2.007], [4.015, 5.667, 2.007], [2.007, 1.422, 2.007], [6.022, 8.5, 4.015], [6.022, 2.833, 4.015], [2.007, 8.5, 4.015], [2.007, 2.833, 4.015], [8.029, 9.911, 4.015], [8.029, 4.245, 4.015], [4.015, 9.911, 4.015], [4.015, 4.245, 4.015], [8.029, 0.0, 6.022], [6.022, 7.089, 6.022], [8.029, 5.667, 6.022], [6.022, 1.422, 6.022], [4.015, 0.0, 6.022], [2.007, 7.089, 6.022], [4.015, 5.667, 6.022], [2.007, 1.422, 6.022], [8.027, 9.903, 8.031], [4.012, 9.903, 8.031], [4.012, 4.251, 8.037], [-0.002, 4.251, 8.037], [6.02, 2.821, 8.025], [2.005, 2.821, 8.025], [2.005, 8.508, 8.034], [6.019, 8.508, 8.034], [4.01, 5.733, 10.01], [8.025, 5.733, 10.01], [-0.004, 11.243, 10.102], [4.01, 11.243, 10.102], [6.018, 1.332, 9.978], [2.003, 1.332, 9.978], [2.003, 7.14, 10.074], [6.018, 7.14, 10.074], [6.015, 2.912, 11.811], [2.001, 2.912, 11.811], [4.008, 4.28, 11.956], [8.023, 4.28, 11.955], [8.024, 9.872, 12.202], [4.009, 9.872, 12.203], [2.002, 8.429, 12.184], [6.016, 8.429, 12.184], [2.002, 1.629, 13.82], [6.017, 1.629, 13.82], [-0.005, 11.506, 14.091], [4.009, 11.506, 14.092], [8.022, 5.28, 14.218], [4.006, 5.28, 14.218], [6.013, 6.98, 14.263], [1.999, 6.98, 14.263], [2.0, 5.224, 16.253], [6.014, 5.223, 16.253], [6.013, 1.212, 16.221], [2.0, 1.212, 16.221], [1.999, 8.811, 16.305], [6.016, 8.812, 16.305], [8.021, 3.221, 16.325], [4.007, 3.221, 16.325], [4.008, 7.076, 16.531], [8.022, 7.075, 16.531], [4.007, 10.665, 16.512], [8.022, 10.666, 16.512], [8.022, 5.084, 18.283], [4.007, 5.084, 18.284], [8.022, 1.332, 18.258], [4.007, 1.331, 18.259], [2.0, 3.223, 18.427], [6.013, 3.223, 18.427], [8.022, 8.858, 18.386], [4.007, 8.858, 18.386], [6.015, 6.988, 18.533], [2.0, 6.988, 18.533], [6.014, 10.738, 18.512], [2.0, 10.739, 18.513], [6.015, 1.322, 20.389], [2.0, 1.321, 20.39], [6.014, 5.077, 20.41], [2.001, 5.078, 20.41], [6.015, 8.87, 20.454], [2.001, 8.87, 20.454], [4.008, 10.77, 20.431], [8.022, 10.77, 20.43], [4.007, 3.202, 20.39], [8.022, 3.202, 20.388], [4.008, 6.971, 20.448], [8.022, 6.971, 20.448], [6.015, 10.772, 22.342], [2.001, 10.771, 22.344], [6.016, 3.19, 22.322], [2.0, 3.189, 22.32], [6.016, 6.971, 22.342], [1.999, 6.97, 22.342], [4.008, 1.313, 22.514], [8.022, 1.312, 22.515], [4.009, 5.076, 22.508], [8.022, 5.076, 22.508], [4.008, 8.873, 22.527], [8.022, 8.872, 22.527], [4.008, 10.759, 24.429], [8.022, 10.758, 24.429], [4.009, 3.189, 24.41], [8.02, 3.187, 24.408], [4.008, 6.974, 24.409], [8.021, 6.975, 24.408], [6.015, 1.295, 24.608], [1.999, 1.299, 24.605], [6.017, 5.075, 24.581], [1.998, 5.076, 24.581], [6.015, 8.879, 24.609], [1.999, 8.879, 24.605], [6.01, 3.181, 26.506], [1.998, 3.178, 26.5], [6.013, 6.981, 26.495], [1.999, 6.977, 26.492], [6.016, 10.758, 26.557], [2.003, 10.764, 26.542], [4.009, 1.301, 26.533], [8.018, 1.302, 26.538], [4.003, 5.08, 26.481], [8.02, 5.077, 26.484], [4.014, 8.874, 26.519], [8.022, 8.871, 26.525]]}}, {"contact_face": "(001)", "contact_strains_percent": [2.6, -6.1], "area_angstrom2": 91.0, "formula": "Al79As60Ga32Ti32", "electron_barrier_eV": 0.79, "hole_barrier_eV": 0.95, "interface_energy_J_per_m2": 0.72, "rough_electron_barriers_at_the_semiconductors_upper_and_lower_faces_from_the_field_in_its_middle_eV": [0.61, 0.97], "k_mesh": [4, 2, 1], "largest_force_eV_per_angstrom": 0.11, "relaxation_settled": true, "thickest_mixed_layer_angstrom": 0.3, "contact_atoms": 82, "contact_atoms_over_3.6_angstrom_from_the_semiconductors": 52, "structure_from_the_learned_potential": {"lattice_angstrom": [[8.029, 0.0, 0.0], [0.0, 11.333, 0.0], [2.145, 5.492, 44.472]], "species": ["Al", "Al", "Al", "Al", "Al", "Al", "Al", "Al", "Al", "Al", "Al", "Al", "Al", "Ti", "Ti", "Ti", "Ti", "Al", "Al", "Ti", "Ti", "Ti", "Ti", "Ga", "As", "As", "As", "As", "Ga", "Ga", "Ga", "As", "Al", "Al", "As", "Al", "Al", "As", "As", "As", "As", "As", "Ga", "As", "Ga", "Ga", "Ga", "Al", "Al", "Al", "Al", "As", "As", "As", "As", "Ga", "As", "Ga", "As", "Ga", "As", "Ga", "As", "Al", "Al", "Al", "Al", "As", "As", "As", "As", "Ga", "As", "Ga", "As", "Ga", "As", "Ga", "As", "Al", "Al", "Al", "Al", "As", "As", "As", "As", "Ga", "As", "Ga", "As", "Ga", "As", "Ga", "As", "Al", "Al", "Al", "Al", "As", "As", "As", "As", "Ga", "As", "Ga", "As", "Ga", "As", "Ga", "As", "As", "As", "As", "As", "Al", "Al", "Al", "Al", "Ga", "Ga", "Ga", "Ga", "As", "As", "As", "As", "As", "As", "Al", "Al", "As", "Al", "As", "Al", "Ga", "Ga", "Ga", "Al", "As", "As", "As", "As", "Ti", "Ti", "Ti", "Ti", "Ti", "Al", "Al", "Ti", "Ti", "Ti", "Ga", "Al", "Al", "Al", "Al", "Al", "Al", "Al", "Al", "Al", "Al", "Al", "Al", "Al", "Ti", "Ti", "Ti", "Ti", "Al", "Al", "Al", "Al", "Ti", "Ti", "Ti", "Ti", "Al", "Al", "Al", "Al", "Al", "Al", "Al", "Al", "Al", "Al", "Al", "Al", "Ti", "Ti", "Ti", "Ti", "Al", "Al", "Al", "Al", "Ti", "Ti", "Ti", "Ti"], "cartesian_positions_angstrom": [[5.951, 4.715, -18.231], [1.934, 4.711, -18.227], [7.965, 2.764, -18.17], [3.945, 2.787, -18.166], [5.952, 1.029, -18.142], [3.944, 6.666, -18.148], [1.948, 1.028, -18.14], [7.962, 6.679, -18.15], [5.952, 8.423, -18.128], [1.944, 8.423, -18.13], [7.966, 10.39, -18.128], [3.952, 10.384, -18.127], [7.931, 4.676, -16.25], [5.943, 6.425, -16.189], [5.916, 2.991, -16.176], [1.939, 6.397, -16.18], [1.971, 2.994, -16.17], [1.954, 10.399, -16.12], [5.963, 10.389, -16.113], [3.958, 0.913, -16.106], [7.974, 0.915, -16.097], [7.985, 8.59, -16.07], [3.94, 8.568, -16.066], [3.959, 4.718, -15.925], [5.97, 8.172, -14.378], [1.943, 8.114, -14.337], [5.974, 1.315, -14.223], [1.971, 1.344, -14.207], [3.962, 10.67, -14.038], [7.992, 10.688, -14.029], [1.144, 5.266, -13.994], [3.967, 4.329, -12.328], [5.926, 2.875, -12.209], [2.103, 2.763, -12.077], [0.054, 4.167, -12.095], [5.998, 8.539, -11.945], [1.985, 8.548, -11.91], [8.003, 9.915, -11.777], [3.996, 9.916, -11.778], [6.008, 6.979, -10.083], [6.029, 1.542, -10.085], [2.03, 6.992, -10.055], [4.014, 5.504, -10.168], [2.02, 1.463, -10.006], [0.014, 5.604, -10.067], [8.014, 11.454, -9.916], [4.041, 11.449, -9.909], [6.023, 8.45, -8.069], [2.014, 8.472, -8.06], [6.013, 2.86, -8.019], [2.013, 2.863, -8.005], [4.013, 4.254, -8.034], [8.026, 4.243, -8.019], [8.024, 9.894, -8.024], [4.03, 9.895, -8.018], [8.029, 0.0, -6.022], [6.022, 7.089, -6.022], [8.029, 5.667, -6.022], [6.022, 1.422, -6.022], [4.015, 0.0, -6.022], [2.007, 7.089, -6.022], [4.015, 5.667, -6.022], [2.007, 1.422, -6.022], [6.022, 8.5, -4.015], [6.022, 2.833, -4.015], [2.007, 8.5, -4.015], [2.007, 2.833, -4.015], [8.029, 9.911, -4.015], [8.029, 4.245, -4.015], [4.015, 9.911, -4.015], [4.015, 4.245, -4.015], [8.029, 0.0, -2.007], [6.022, 7.089, -2.007], [8.029, 5.667, -2.007], [6.022, 1.422, -2.007], [4.015, 0.0, -2.007], [2.007, 7.089, -2.007], [4.015, 5.667, -2.007], [2.007, 1.422, -2.007], [6.022, 8.5, 0.0], [6.022, 2.833, 0.0], [2.007, 8.5, 0.0], [2.007, 2.833, 0.0], [8.029, 9.911, 0.0], [8.029, 4.245, 0.0], [4.015, 9.911, 0.0], [4.015, 4.245, 0.0], [8.029, 0.0, 2.007], [6.022, 7.089, 2.007], [8.029, 5.667, 2.007], [6.022, 1.422, 2.007], [4.015, 0.0, 2.007], [2.007, 7.089, 2.007], [4.015, 5.667, 2.007], [2.007, 1.422, 2.007], [6.022, 8.5, 4.015], [6.022, 2.833, 4.015], [2.007, 8.5, 4.015], [2.007, 2.833, 4.015], [8.029, 9.911, 4.015], [8.029, 4.245, 4.015], [4.015, 9.911, 4.015], [4.015, 4.245, 4.015], [8.029, 0.0, 6.022], [6.022, 7.089, 6.022], [8.029, 5.667, 6.022], [6.022, 1.422, 6.022], [4.015, 0.0, 6.022], [2.007, 7.089, 6.022], [4.015, 5.667, 6.022], [2.007, 1.422, 6.022], [-0.002, 4.219, 8.016], [4.017, 4.223, 8.023], [4.002, 9.907, 8.027], [0.002, 9.918, 8.039], [6.019, 2.834, 8.02], [2.009, 2.838, 8.027], [2.001, 8.476, 8.04], [6.02, 8.488, 8.04], [3.99, 11.438, 9.938], [0.014, 11.449, 9.962], [8.016, 5.582, 10.043], [4.016, 5.557, 10.071], [2.01, 6.969, 10.021], [6.016, 6.987, 10.025], [6.003, 1.475, 10.065], [2.009, 1.54, 10.117], [4.028, 9.876, 11.782], [0.044, 9.866, 11.799], [6.045, 8.524, 11.887], [2.04, 8.479, 11.902], [7.997, 4.179, 12.114], [5.987, 2.734, 12.179], [4.033, 4.303, 12.227], [2.041, 2.814, 12.273], [4.077, 10.575, 14.057], [0.053, 10.598, 14.061], [7.102, 5.223, 14.101], [4.122, 5.925, 14.183], [6.062, 1.219, 14.229], [2.063, 1.24, 14.248], [2.151, 7.798, 14.256], [6.04, 8.057, 14.309], [0.08, 8.391, 16.023], [4.074, 8.449, 16.066], [4.079, 0.761, 16.14], [0.062, 0.769, 16.146], [6.046, 6.227, 16.166], [2.065, 10.24, 16.16], [6.097, 10.241, 16.17], [2.127, 6.231, 16.215], [6.092, 2.787, 16.253], [2.09, 2.798, 16.266], [4.077, 4.453, 16.295], [0.099, 4.498, 16.327], [2.079, 8.258, 18.132], [6.091, 8.255, 18.137], [0.068, 10.199, 18.147], [0.069, 6.524, 18.165], [4.083, 10.214, 18.163], [4.091, 6.52, 18.189], [2.076, 0.836, 18.194], [6.091, 0.841, 18.196], [0.07, 2.584, 18.243], [4.088, 2.577, 18.249], [6.1, 4.553, 18.267], [2.079, 4.549, 18.286], [0.07, 0.65, 20.227], [4.086, 0.646, 20.234], [2.082, 6.359, 20.222], [6.092, 6.353, 20.225], [2.076, 10.204, 20.203], [6.095, 10.203, 20.2], [4.086, 4.558, 20.272], [0.072, 4.561, 20.26], [0.072, 8.426, 20.216], [4.086, 8.432, 20.22], [2.082, 2.75, 20.242], [6.092, 2.755, 20.24], [0.07, 10.212, 22.248], [4.086, 10.211, 22.249], [2.078, 4.553, 22.264], [6.094, 4.552, 22.265], [0.071, 2.596, 22.261], [4.085, 2.593, 22.264], [2.077, 8.26, 22.255], [6.093, 8.258, 22.25], [0.071, 6.504, 22.261], [4.085, 6.506, 22.264], [2.077, 0.833, 22.256], [6.094, 0.835, 22.251], [0.069, 0.68, 24.282], [4.089, 0.675, 24.281], [2.079, 6.326, 24.294], [6.096, 6.327, 24.293], [2.078, 10.215, 24.257], [6.094, 10.216, 24.246], [4.087, 4.547, 24.306], [0.072, 4.546, 24.308], [0.067, 8.416, 24.274], [4.091, 8.418, 24.274], [2.08, 2.765, 24.293], [6.094, 2.764, 24.29]]}, "structure_relaxed_in_r2scan": {"lattice_angstrom": [[8.029, 0.0, 0.0], [0.0, 11.333, 0.0], [2.148, 5.495, 44.471]], "species": ["Al", "Al", "Al", "Al", "Al", "Al", "Al", "Al", "Al", "Al", "Al", "Al", "Al", "Ti", "Ti", "Ti", "Ti", "Al", "Al", "Ti", "Ti", "Ti", "Ti", "Ga", "As", "As", "As", "As", "Ga", "Ga", "Ga", "As", "Al", "Al", "As", "Al", "Al", "As", "As", "As", "As", "As", "Ga", "As", "Ga", "Ga", "Ga", "Al", "Al", "Al", "Al", "As", "As", "As", "As", "Ga", "As", "Ga", "As", "Ga", "As", "Ga", "As", "Al", "Al", "Al", "Al", "As", "As", "As", "As", "Ga", "As", "Ga", "As", "Ga", "As", "Ga", "As", "Al", "Al", "Al", "Al", "As", "As", "As", "As", "Ga", "As", "Ga", "As", "Ga", "As", "Ga", "As", "Al", "Al", "Al", "Al", "As", "As", "As", "As", "Ga", "As", "Ga", "As", "Ga", "As", "Ga", "As", "As", "As", "As", "As", "Al", "Al", "Al", "Al", "Ga", "Ga", "Ga", "Ga", "As", "As", "As", "As", "As", "As", "Al", "Al", "As", "Al", "As", "Al", "Ga", "Ga", "Ga", "Al", "As", "As", "As", "As", "Ti", "Ti", "Ti", "Ti", "Ti", "Al", "Al", "Ti", "Ti", "Ti", "Ga", "Al", "Al", "Al", "Al", "Al", "Al", "Al", "Al", "Al", "Al", "Al", "Al", "Al", "Ti", "Ti", "Ti", "Ti", "Al", "Al", "Al", "Al", "Ti", "Ti", "Ti", "Ti", "Al", "Al", "Al", "Al", "Al", "Al", "Al", "Al", "Al", "Al", "Al", "Al", "Ti", "Ti", "Ti", "Ti", "Al", "Al", "Al", "Al", "Ti", "Ti", "Ti", "Ti"], "cartesian_positions_angstrom": [[5.954, 4.708, -18.201], [1.927, 4.696, -18.214], [7.956, 2.771, -18.142], [3.946, 2.784, -18.156], [5.952, 1.014, -18.134], [3.943, 6.66, -18.14], [1.943, 1.031, -18.126], [7.959, 6.664, -18.138], [5.952, 8.437, -18.119], [1.939, 8.428, -18.113], [7.96, 10.388, -18.101], [3.95, 10.382, -18.108], [7.913, 4.678, -16.184], [5.942, 6.449, -16.205], [5.913, 2.963, -16.171], [1.949, 6.377, -16.219], [1.987, 3.018, -16.151], [1.944, 10.413, -16.089], [5.958, 10.363, -16.076], [3.953, 0.919, -16.091], [7.967, 0.93, -16.083], [8.005, 8.572, -16.056], [3.902, 8.57, -16.057], [3.983, 4.714, -16.062], [5.967, 8.137, -14.392], [1.936, 8.0, -14.324], [5.965, 1.336, -14.221], [1.966, 1.39, -14.213], [3.96, 10.687, -14.052], [7.98, 10.705, -14.045], [1.334, 5.236, -13.971], [3.937, 4.356, -12.319], [5.931, 2.921, -12.235], [2.095, 2.764, -12.054], [0.07, 4.198, -12.108], [5.992, 8.537, -11.961], [1.977, 8.536, -11.92], [8.0, 9.91, -11.791], [3.984, 9.909, -11.792], [6.002, 6.978, -10.082], [6.021, 1.552, -10.107], [2.029, 7.002, -10.036], [4.002, 5.51, -10.155], [2.012, 1.448, -9.996], [0.02, 5.61, -10.072], [7.999, 11.45, -9.928], [4.041, 11.442, -9.92], [6.022, 8.453, -8.072], [2.01, 8.489, -8.055], [6.013, 2.859, -8.028], [2.011, 2.865, -8.008], [4.013, 4.258, -8.026], [8.026, 4.251, -8.021], [8.016, 9.905, -8.018], [4.033, 9.903, -8.013], [8.029, 0.0, -6.022], [6.022, 7.089, -6.022], [8.029, 5.667, -6.022], [6.022, 1.422, -6.022], [4.015, 0.0, -6.022], [2.007, 7.089, -6.022], [4.015, 5.667, -6.022], [2.007, 1.422, -6.022], [6.022, 8.5, -4.015], [6.022, 2.833, -4.015], [2.007, 8.5, -4.015], [2.007, 2.833, -4.015], [8.029, 9.911, -4.015], [8.029, 4.245, -4.015], [4.015, 9.911, -4.015], [4.015, 4.245, -4.015], [8.029, 0.0, -2.007], [6.022, 7.089, -2.007], [8.029, 5.667, -2.007], [6.022, 1.422, -2.007], [4.015, 0.0, -2.007], [2.007, 7.089, -2.007], [4.015, 5.667, -2.007], [2.007, 1.422, -2.007], [6.022, 8.5, 0.0], [6.022, 2.833, 0.0], [2.007, 8.5, 0.0], [2.007, 2.833, 0.0], [8.029, 9.911, 0.0], [8.029, 4.245, 0.0], [4.015, 9.911, 0.0], [4.015, 4.245, 0.0], [8.029, 0.0, 2.007], [6.022, 7.089, 2.007], [8.029, 5.667, 2.007], [6.022, 1.422, 2.007], [4.015, 0.0, 2.007], [2.007, 7.089, 2.007], [4.015, 5.667, 2.007], [2.007, 1.422, 2.007], [6.022, 8.5, 4.015], [6.022, 2.833, 4.015], [2.007, 8.5, 4.015], [2.007, 2.833, 4.015], [8.029, 9.911, 4.015], [8.029, 4.245, 4.015], [4.015, 9.911, 4.015], [4.015, 4.245, 4.015], [8.029, 0.0, 6.022], [6.022, 7.089, 6.022], [8.029, 5.667, 6.022], [6.022, 1.422, 6.022], [4.015, 0.0, 6.022], [2.007, 7.089, 6.022], [4.015, 5.667, 6.022], [2.007, 1.422, 6.022], [0.002, 4.23, 8.016], [4.018, 4.232, 8.02], [4.005, 9.921, 8.025], [0.003, 9.931, 8.034], [6.023, 2.839, 8.027], [2.011, 2.838, 8.036], [2.002, 8.484, 8.044], [6.022, 8.498, 8.043], [3.999, 11.447, 9.949], [0.019, 11.452, 9.971], [8.017, 5.59, 10.048], [4.015, 5.562, 10.074], [2.011, 6.977, 10.018], [6.015, 6.991, 10.016], [6.012, 1.488, 10.075], [2.013, 1.544, 10.127], [4.04, 9.877, 11.781], [0.043, 9.861, 11.795], [6.048, 8.518, 11.896], [2.052, 8.49, 11.91], [7.995, 4.212, 12.12], [5.991, 2.762, 12.204], [4.031, 4.316, 12.223], [2.033, 2.836, 12.301], [4.06, 10.573, 14.07], [0.061, 10.622, 14.058], [7.208, 5.303, 14.139], [4.108, 5.898, 14.2], [6.064, 1.235, 14.224], [2.063, 1.226, 14.239], [2.163, 7.739, 14.233], [6.059, 7.956, 14.296], [0.08, 8.382, 15.988], [4.087, 8.442, 16.036], [4.086, 0.761, 16.116], [0.055, 0.778, 16.124], [6.041, 6.213, 16.217], [2.065, 10.244, 16.161], [6.1, 10.237, 16.146], [2.128, 6.246, 16.236], [6.08, 2.805, 16.224], [2.09, 2.781, 16.245], [4.054, 4.447, 16.305], [0.114, 4.496, 16.345], [2.08, 8.276, 18.132], [6.09, 8.271, 18.131], [0.068, 10.197, 18.134], [0.07, 6.526, 18.155], [4.084, 10.21, 18.154], [4.089, 6.522, 18.179], [2.077, 0.825, 18.193], [6.09, 0.83, 18.181], [0.071, 2.575, 18.221], [4.086, 2.565, 18.228], [6.1, 4.543, 18.254], [2.081, 4.546, 18.266], [0.069, 0.659, 20.231], [4.087, 0.655, 20.243], [2.083, 6.372, 20.207], [6.09, 6.363, 20.202], [2.076, 10.201, 20.206], [6.094, 10.204, 20.203], [4.084, 4.556, 20.249], [0.075, 4.558, 20.242], [0.065, 8.421, 20.226], [4.089, 8.428, 20.236], [2.08, 2.736, 20.233], [6.089, 2.738, 20.227], [0.069, 10.215, 22.255], [4.085, 10.213, 22.259], [2.078, 4.554, 22.265], [6.095, 4.552, 22.263], [0.071, 2.601, 22.267], [4.085, 2.599, 22.27], [2.076, 8.263, 22.254], [6.092, 8.26, 22.25], [0.071, 6.494, 22.262], [4.086, 6.494, 22.265], [2.076, 0.825, 22.259], [6.092, 0.828, 22.256], [0.07, 0.694, 24.299], [4.084, 0.686, 24.301], [2.079, 6.336, 24.308], [6.092, 6.333, 24.304], [2.073, 10.213, 24.28], [6.093, 10.215, 24.27], [4.085, 4.547, 24.317], [0.07, 4.546, 24.314], [0.066, 8.404, 24.279], [4.086, 8.402, 24.28], [2.082, 2.759, 24.306], [6.087, 2.76, 24.304]]}}, {"contact_face": "(010)", "contact_strains_percent": [1.6, -4.4], "area_angstrom2": 91.0, "formula": "Al88As60Ga32Ti39", "electron_barrier_eV": 0.47, "hole_barrier_eV": 1.27, "interface_energy_J_per_m2": 0.91, "rough_electron_barriers_at_the_semiconductors_upper_and_lower_faces_from_the_field_in_its_middle_eV": [0.37, 0.58], "k_mesh": [6, 2, 1], "largest_force_eV_per_angstrom": 0.065, "relaxation_settled": true, "thickest_mixed_layer_angstrom": 0.5, "contact_atoms": 99, "contact_atoms_over_3.6_angstrom_from_the_semiconductors": 72, "structure_from_the_learned_potential": {"lattice_angstrom": [[0.0, 5.667, 0.0], [-16.059, 0.0, 0.0], [-6.329, 1.624, 46.778]], "species": ["Ti", "Ti", "Ti", "Ti", "Ti", "Ti", "Al", "Al", "Al", "Al", "Al", "Al", "Al", "Al", "Al", "Al", "Al", "Al", "Ti", "Ti", "Ti", "Ti", "Ti", "Ti", "As", "As", "Ga", "Ga", "As", "As", "Ga", "Ga", "Ti", "Al", "Al", "As", "Al", "As", "As", "Al", "As", "As", "As", "As", "Ga", "As", "Ga", "Ga", "Ga", "Al", "Al", "Al", "Al", "As", "As", "As", "As", "Ga", "As", "Ga", "As", "Ga", "As", "Ga", "As", "Al", "Al", "Al", "Al", "As", "As", "As", "As", "Ga", "As", "Ga", "As", "Ga", "As", "Ga", "As", "Al", "Al", "Al", "Al", "As", "As", "As", "As", "Ga", "As", "Ga", "As", "Ga", "As", "Ga", "As", "Al", "Al", "Al", "Al", "As", "As", "As", "As", "Ga", "As", "Ga", "As", "Ga", "As", "Ga", "As", "As", "As", "As", "As", "Al", "Al", "Al", "Al", "Ga", "Ga", "Ga", "As", "Ga", "As", "As", "As", "Al", "As", "Al", "As", "As", "Al", "Al", "As", "Ti", "Ga", "As", "Ti", "Ga", "As", "Ga", "Ga", "As", "As", "Ti", "Ti", "Ti", "Ti", "Ti", "Ti", "Al", "Al", "Al", "Al", "Al", "Al", "Al", "Al", "Al", "Al", "Al", "Al", "Ti", "Ti", "Ti", "Ti", "Ti", "Ti", "Al", "Al", "Al", "Al", "Al", "Al", "Al", "Al", "Al", "Al", "Al", "Al", "Ti", "Ti", "Ti", "Ti", "Ti", "Ti", "Al", "Al", "Al", "Al", "Al", "Al", "Al", "Al", "Al", "Al", "Al", "Al", "Ti", "Ti", "Ti", "Ti", "Ti", "Ti", "Al", "Al", "Al", "Al", "Al", "Al", "Al", "Al", "Al", "Al", "Al", "Al"], "cartesian_positions_angstrom": [[-0.457, 4.827, -18.44], [-13.846, 1.972, -18.38], [-3.148, 2.052, -18.378], [-11.18, 4.794, -18.386], [-8.49, 2.005, -18.355], [-5.822, 4.879, -18.334], [-8.497, 4.858, -18.236], [-3.159, 4.852, -18.247], [-5.815, 2.042, -18.207], [-0.436, 2.039, -18.208], [-13.859, 4.792, -18.2], [-11.19, 1.967, -18.177], [-1.767, 0.56, -16.549], [-9.805, 3.408, -16.372], [-12.562, 0.477, -16.325], [-4.49, 3.547, -16.272], [-15.205, 3.448, -16.265], [-7.16, 0.622, -16.263], [-7.171, 3.469, -16.189], [-1.839, 3.347, -16.139], [-9.855, 0.563, -16.116], [-15.195, 0.601, -16.103], [-4.376, 0.726, -16.098], [-12.539, 3.361, -16.031], [-5.868, 2.05, -14.516], [-10.695, 2.135, -14.343], [-8.553, 4.934, -14.321], [-0.621, 4.92, -14.309], [-13.896, 1.896, -14.234], [-2.174, 1.538, -14.218], [-3.19, 4.816, -14.255], [-11.263, 4.941, -14.245], [-14.015, 4.819, -13.966], [-5.99, 2.818, -12.163], [-10.158, 2.898, -12.046], [-8.047, 4.177, -12.072], [-1.965, 2.733, -12.027], [-3.94, 4.171, -12.022], [-15.996, 4.203, -11.999], [-14.005, 2.754, -11.94], [-12.126, 4.4, -11.94], [-6.009, 1.406, -10.141], [-10.031, 1.435, -10.079], [-1.987, 1.371, -10.023], [-8.025, 5.667, -10.089], [-14.065, 1.4, -9.954], [-4.003, 5.649, -10.05], [-0.007, 5.634, -9.992], [-12.033, 5.731, -9.916], [-6.025, 2.805, -8.069], [-10.005, 2.831, -8.033], [-2.023, 2.819, -8.025], [-14.058, 2.861, -7.984], [-8.016, 4.254, -8.066], [-4.026, 4.23, -8.046], [-0.014, 4.224, -8.008], [-12.026, 4.226, -8.007], [-12.044, 0.0, -6.022], [-14.051, 1.422, -6.022], [-8.029, 0.0, -6.022], [-10.037, 1.422, -6.022], [-4.015, 0.0, -6.022], [-6.022, 1.422, -6.022], [0.0, 0.0, -6.022], [-2.007, 1.422, -6.022], [-14.051, 2.833, -4.015], [-10.037, 2.833, -4.015], [-6.022, 2.833, -4.015], [-2.007, 2.833, -4.015], [-12.044, 4.245, -4.015], [-8.029, 4.245, -4.015], [-4.015, 4.245, -4.015], [0.0, 4.245, -4.015], [-12.044, 0.0, -2.007], [-14.051, 1.422, -2.007], [-8.029, 0.0, -2.007], [-10.037, 1.422, -2.007], [-4.015, 0.0, -2.007], [-6.022, 1.422, -2.007], [0.0, 0.0, -2.007], [-2.007, 1.422, -2.007], [-14.051, 2.833, 0.0], [-10.037, 2.833, 0.0], [-6.022, 2.833, 0.0], [-2.007, 2.833, 0.0], [-12.044, 4.245, 0.0], [-8.029, 4.245, 0.0], [-4.015, 4.245, 0.0], [0.0, 4.245, 0.0], [-12.044, 0.0, 2.007], [-14.051, 1.422, 2.007], [-8.029, 0.0, 2.007], [-10.037, 1.422, 2.007], [-4.015, 0.0, 2.007], [-6.022, 1.422, 2.007], [0.0, 0.0, 2.007], [-2.007, 1.422, 2.007], [-14.051, 2.833, 4.015], [-10.037, 2.833, 4.015], [-6.022, 2.833, 4.015], [-2.007, 2.833, 4.015], [-12.044, 4.245, 4.015], [-8.029, 4.245, 4.015], [-4.015, 4.245, 4.015], [0.0, 4.245, 4.015], [-12.044, 0.0, 6.022], [-14.051, 1.422, 6.022], [-8.029, 0.0, 6.022], [-10.037, 1.422, 6.022], [-4.015, 0.0, 6.022], [-6.022, 1.422, 6.022], [0.0, 0.0, 6.022], [-2.007, 1.422, 6.022], [-4.004, 4.222, 8.014], [-8.033, 4.217, 8.019], [-12.068, 4.215, 8.035], [-16.058, 4.256, 8.074], [-10.048, 2.829, 8.002], [-6.026, 2.83, 8.008], [-1.988, 2.826, 8.039], [-14.073, 2.81, 8.049], [-4.01, 5.715, 9.933], [-8.021, 5.636, 9.996], [-12.056, 5.66, 10.002], [-10.039, 1.348, 9.968], [-0.009, 5.684, 10.081], [-6.031, 1.404, 10.018], [-2.016, 1.454, 10.112], [-14.041, 1.424, 10.126], [-10.178, 2.787, 11.883], [-4.077, 4.423, 11.965], [-5.954, 2.868, 11.955], [-8.075, 4.156, 12.041], [-12.001, 4.352, 12.067], [-2.163, 2.915, 12.101], [-13.923, 2.855, 12.126], [-16.054, 4.179, 12.158], [-8.075, 2.437, 14.09], [-4.433, 5.402, 14.188], [-10.459, 1.765, 14.171], [-0.09, 2.384, 14.224], [-10.977, 4.858, 14.293], [-5.574, 2.091, 14.268], [-8.281, 5.248, 14.342], [-0.03, 5.182, 14.447], [-2.599, 2.239, 14.491], [-13.672, 2.108, 14.509], [-4.212, 3.557, 16.142], [-9.533, 3.559, 16.149], [-12.089, 0.898, 16.162], [-6.733, 0.792, 16.173], [-1.426, 0.812, 16.266], [-14.88, 3.628, 16.321], [-6.888, 3.631, 16.395], [-1.476, 3.68, 16.39], [-12.202, 3.721, 16.398], [-14.821, 0.784, 16.426], [-9.387, 0.804, 16.492], [-4.081, 0.721, 16.587], [-10.806, 5.062, 18.278], [-5.484, 4.989, 18.292], [-8.13, 2.231, 18.302], [-13.484, 2.23, 18.312], [-2.782, 2.213, 18.32], [-0.114, 5.059, 18.332], [-13.48, 5.075, 18.456], [-10.821, 2.229, 18.457], [-0.112, 2.222, 18.492], [-5.468, 2.186, 18.478], [-2.785, 5.006, 18.492], [-8.132, 5.049, 18.512], [-1.443, 0.786, 20.403], [-14.825, 3.642, 20.394], [-6.796, 0.789, 20.401], [-4.125, 3.607, 20.4], [-12.148, 0.812, 20.387], [-9.48, 3.633, 20.393], [-14.822, 0.806, 20.398], [-12.151, 3.649, 20.387], [-4.122, 0.776, 20.396], [-1.446, 3.625, 20.41], [-9.477, 0.809, 20.393], [-6.799, 3.621, 20.405], [-0.103, 2.21, 22.303], [-13.486, 5.056, 22.298], [-5.458, 2.197, 22.3], [-2.781, 5.032, 22.305], [-10.814, 2.223, 22.296], [-8.138, 5.047, 22.3], [-0.103, 5.045, 22.498], [-13.489, 2.224, 22.49], [-5.458, 5.036, 22.492], [-2.781, 2.2, 22.495], [-10.814, 5.059, 22.489], [-8.139, 2.215, 22.488], [-14.826, 0.8, 24.39], [-12.153, 3.645, 24.384], [-4.118, 0.782, 24.382], [-1.441, 3.618, 24.386], [-9.478, 0.81, 24.383], [-6.797, 3.626, 24.376], [-1.442, 0.783, 24.578], [-14.826, 3.631, 24.582], [-6.798, 0.795, 24.567], [-4.116, 3.614, 24.575], [-12.153, 0.813, 24.575], [-9.477, 3.641, 24.572], [-2.778, 5.018, 26.483], [-0.106, 2.204, 26.491], [-8.136, 5.05, 26.462], [-5.454, 2.206, 26.471], [-13.487, 5.061, 26.491], [-10.815, 2.237, 26.486], [-0.104, 5.034, 26.488], [-13.484, 2.231, 26.49], [-5.452, 5.034, 26.463], [-2.779, 2.189, 26.485], [-10.82, 5.073, 26.48], [-8.135, 2.229, 26.471]]}, "structure_relaxed_in_r2scan": {"lattice_angstrom": [[0.0, 5.667, 0.0], [-16.059, 0.0, 0.0], [-6.351, 1.61, 46.769]], "species": ["Ti", "Ti", "Ti", "Ti", "Ti", "Ti", "Al", "Al", "Al", "Al", "Al", "Al", "Al", "Al", "Al", "Al", "Al", "Al", "Ti", "Ti", "Ti", "Ti", "Ti", "Ti", "As", "As", "Ga", "Ga", "As", "As", "Ga", "Ga", "Ti", "Al", "Al", "As", "Al", "As", "As", "Al", "As", "As", "As", "As", "Ga", "As", "Ga", "Ga", "Ga", "Al", "Al", "Al", "Al", "As", "As", "As", "As", "Ga", "As", "Ga", "As", "Ga", "As", "Ga", "As", "Al", "Al", "Al", "Al", "As", "As", "As", "As", "Ga", "As", "Ga", "As", "Ga", "As", "Ga", "As", "Al", "Al", "Al", "Al", "As", "As", "As", "As", "Ga", "As", "Ga", "As", "Ga", "As", "Ga", "As", "Al", "Al", "Al", "Al", "As", "As", "As", "As", "Ga", "As", "Ga", "As", "Ga", "As", "Ga", "As", "As", "As", "As", "As", "Al", "Al", "Al", "Al", "Ga", "Ga", "Ga", "As", "Ga", "As", "As", "As", "Al", "As", "Al", "As", "As", "Al", "Al", "As", "Ti", "Ga", "As", "Ti", "Ga", "As", "Ga", "Ga", "As", "As", "Ti", "Ti", "Ti", "Ti", "Ti", "Ti", "Al", "Al", "Al", "Al", "Al", "Al", "Al", "Al", "Al", "Al", "Al", "Al", "Ti", "Ti", "Ti", "Ti", "Ti", "Ti", "Al", "Al", "Al", "Al", "Al", "Al", "Al", "Al", "Al", "Al", "Al", "Al", "Ti", "Ti", "Ti", "Ti", "Ti", "Ti", "Al", "Al", "Al", "Al", "Al", "Al", "Al", "Al", "Al", "Al", "Al", "Al", "Ti", "Ti", "Ti", "Ti", "Ti", "Ti", "Al", "Al", "Al", "Al", "Al", "Al", "Al", "Al", "Al", "Al", "Al", "Al"], "cartesian_positions_angstrom": [[-0.436, 4.876, -18.419], [-13.829, 1.962, -18.386], [-3.136, 2.102, -18.356], [-11.156, 4.774, -18.398], [-8.482, 2.001, -18.37], [-5.81, 4.915, -18.34], [-8.486, 4.852, -18.249], [-3.138, 4.916, -18.222], [-5.802, 2.072, -18.213], [-0.421, 2.072, -18.202], [-13.831, 4.774, -18.217], [-11.175, 1.945, -18.185], [-1.731, 0.632, -16.484], [-9.792, 3.383, -16.367], [-12.536, 0.421, -16.338], [-4.482, 3.589, -16.271], [-15.18, 3.469, -16.299], [-7.132, 0.65, -16.286], [-7.164, 3.512, -16.222], [-1.808, 3.408, -16.148], [-9.838, 0.535, -16.143], [-15.152, 0.648, -16.14], [-4.36, 0.766, -16.087], [-12.534, 3.28, -16.002], [-5.942, 2.078, -14.514], [-10.706, 2.105, -14.336], [-8.518, 4.915, -14.318], [-0.616, 5.06, -14.3], [-13.856, 1.781, -14.191], [-2.39, 1.666, -14.224], [-3.189, 4.839, -14.237], [-11.23, 4.925, -14.25], [-14.008, 4.752, -13.992], [-5.996, 2.832, -12.159], [-10.155, 2.875, -12.034], [-8.06, 4.167, -12.04], [-2.009, 2.763, -12.013], [-3.969, 4.204, -11.988], [-16.028, 4.203, -12.007], [-14.018, 2.756, -11.954], [-12.117, 4.36, -11.94], [-6.026, 1.415, -10.12], [-10.042, 1.418, -10.06], [-1.996, 1.381, -10.01], [-8.032, 5.66, -10.082], [-14.08, 1.4, -9.959], [-4.016, 5.673, -10.04], [-0.016, 5.633, -10.009], [-12.052, 5.722, -9.938], [-6.031, 2.814, -8.071], [-10.018, 2.833, -8.042], [-2.025, 2.831, -8.03], [-14.065, 2.857, -7.998], [-8.024, 4.258, -8.048], [-4.032, 4.244, -8.036], [-0.015, 4.235, -8.002], [-12.038, 4.232, -8.003], [-12.044, 0.0, -6.022], [-14.051, 1.422, -6.022], [-8.029, 0.0, -6.022], [-10.037, 1.422, -6.022], [-4.015, 0.0, -6.022], [-6.022, 1.422, -6.022], [0.0, 0.0, -6.022], [-2.007, 1.422, -6.022], [-14.051, 2.833, -4.015], [-10.037, 2.833, -4.015], [-6.022, 2.833, -4.015], [-2.007, 2.833, -4.015], [-12.044, 4.245, -4.015], [-8.029, 4.245, -4.015], [-4.015, 4.245, -4.015], [0.0, 4.245, -4.015], [-12.044, 0.0, -2.007], [-14.051, 1.422, -2.007], [-8.029, 0.0, -2.007], [-10.037, 1.422, -2.007], [-4.015, 0.0, -2.007], [-6.022, 1.422, -2.007], [0.0, 0.0, -2.007], [-2.007, 1.422, -2.007], [-14.051, 2.833, 0.0], [-10.037, 2.833, 0.0], [-6.022, 2.833, 0.0], [-2.007, 2.833, 0.0], [-12.044, 4.245, 0.0], [-8.029, 4.245, 0.0], [-4.015, 4.245, 0.0], [0.0, 4.245, 0.0], [-12.044, 0.0, 2.007], [-14.051, 1.422, 2.007], [-8.029, 0.0, 2.007], [-10.037, 1.422, 2.007], [-4.015, 0.0, 2.007], [-6.022, 1.422, 2.007], [0.0, 0.0, 2.007], [-2.007, 1.422, 2.007], [-14.051, 2.833, 4.015], [-10.037, 2.833, 4.015], [-6.022, 2.833, 4.015], [-2.007, 2.833, 4.015], [-12.044, 4.245, 4.015], [-8.029, 4.245, 4.015], [-4.015, 4.245, 4.015], [0.0, 4.245, 4.015], [-12.044, 0.0, 6.022], [-14.051, 1.422, 6.022], [-8.029, 0.0, 6.022], [-10.037, 1.422, 6.022], [-4.015, 0.0, 6.022], [-6.022, 1.422, 6.022], [0.0, 0.0, 6.022], [-2.007, 1.422, 6.022], [-4.003, 4.226, 7.994], [-8.033, 4.229, 8.014], [-12.057, 4.236, 8.034], [-16.048, 4.267, 8.062], [-10.043, 2.829, 8.023], [-6.026, 2.834, 8.015], [-1.981, 2.833, 8.045], [-14.062, 2.821, 8.059], [-3.999, 5.72, 9.917], [-8.017, 5.634, 10.013], [-12.053, 5.692, 10.015], [-10.022, 1.374, 9.999], [0.004, 5.692, 10.084], [-6.029, 1.399, 10.0], [-2.004, 1.45, 10.09], [-14.042, 1.456, 10.123], [-10.164, 2.835, 11.927], [-4.042, 4.377, 11.902], [-5.928, 2.851, 11.951], [-8.037, 4.163, 12.056], [-11.994, 4.403, 12.079], [-2.121, 2.906, 12.087], [-13.92, 2.898, 12.139], [-16.047, 4.217, 12.146], [-8.002, 2.372, 14.115], [-4.324, 5.307, 14.175], [-10.456, 1.881, 14.222], [-0.097, 2.318, 14.188], [-10.992, 4.923, 14.35], [-5.501, 1.9, 14.184], [-8.247, 5.221, 14.372], [-0.081, 5.133, 14.468], [-2.606, 2.246, 14.499], [-13.71, 1.995, 14.465], [-4.25, 3.504, 16.116], [-9.54, 3.588, 16.166], [-12.078, 0.966, 16.144], [-6.743, 0.854, 16.215], [-1.433, 0.809, 16.268], [-14.915, 3.569, 16.3], [-6.889, 3.684, 16.401], [-1.505, 3.67, 16.379], [-12.22, 3.767, 16.419], [-14.818, 0.729, 16.412], [-9.399, 0.816, 16.478], [-4.101, 0.687, 16.567], [-10.821, 5.09, 18.274], [-5.486, 4.998, 18.281], [-8.151, 2.256, 18.321], [-13.49, 2.229, 18.302], [-2.791, 2.201, 18.309], [-0.125, 5.034, 18.321], [-13.496, 5.081, 18.452], [-10.829, 2.254, 18.462], [-0.113, 2.205, 18.465], [-5.482, 2.197, 18.48], [-2.793, 5.005, 18.474], [-8.146, 5.066, 18.502], [-1.449, 0.785, 20.391], [-14.834, 3.635, 20.381], [-6.804, 0.8, 20.399], [-4.134, 3.612, 20.392], [-12.154, 0.816, 20.385], [-9.493, 3.648, 20.395], [-14.83, 0.798, 20.385], [-12.157, 3.658, 20.378], [-4.129, 0.774, 20.386], [-1.451, 3.622, 20.39], [-9.485, 0.821, 20.39], [-6.81, 3.631, 20.394], [-0.111, 2.207, 22.299], [-13.492, 5.06, 22.296], [-5.465, 2.208, 22.306], [-2.789, 5.028, 22.306], [-10.828, 2.233, 22.307], [-8.142, 5.059, 22.312], [-0.11, 5.039, 22.486], [-13.496, 2.225, 22.48], [-5.466, 5.039, 22.49], [-2.788, 2.19, 22.483], [-10.82, 5.068, 22.49], [-8.148, 2.229, 22.49], [-14.829, 0.797, 24.37], [-12.156, 3.652, 24.374], [-4.125, 0.775, 24.371], [-1.447, 3.605, 24.371], [-9.486, 0.824, 24.378], [-6.804, 3.635, 24.369], [-1.446, 0.769, 24.551], [-14.831, 3.63, 24.551], [-6.806, 0.803, 24.551], [-4.125, 3.61, 24.55], [-12.154, 0.821, 24.556], [-9.482, 3.654, 24.564], [-2.786, 5.003, 26.466], [-0.111, 2.193, 26.466], [-8.141, 5.071, 26.468], [-5.462, 2.204, 26.457], [-13.491, 5.059, 26.478], [-10.821, 2.255, 26.485], [-0.11, 5.018, 26.469], [-13.49, 2.232, 26.47], [-5.462, 5.032, 26.465], [-2.786, 2.168, 26.47], [-10.82, 5.094, 26.482], [-8.144, 2.241, 26.476]]}}, {"contact_face": "(010)", "contact_strains_percent": [2.6, -5.3], "area_angstrom2": 91.0, "formula": "Al82As61Ga32Ti32", "electron_barrier_eV": 0.67, "hole_barrier_eV": 1.07, "interface_energy_J_per_m2": 0.99, "k_mesh": [4, 2, 1], "largest_force_eV_per_angstrom": 0.067, "relaxation_settled": true, "thickest_mixed_layer_angstrom": 0.4, "contact_atoms": 86, "contact_atoms_over_3.6_angstrom_from_the_semiconductors": 59, "structure_from_the_learned_potential": {"lattice_angstrom": [[8.029, 0.0, 0.0], [0.0, 11.333, 0.0], [-1.498, 5.042, 44.678]], "species": ["Al", "Al", "Al", "Al", "Al", "Al", "Al", "Al", "Al", "Al", "Al", "Al", "Ti", "Ti", "Ti", "Ti", "Al", "Al", "Ti", "Ti", "Al", "Al", "Al", "Al", "Ga", "Ga", "As", "As", "Ga", "Ga", "As", "As", "Ti", "Ti", "Al", "Al", "Al", "Al", "As", "As", "As", "As", "As", "As", "As", "As", "Ga", "Ga", "Ga", "Ga", "Al", "Al", "Al", "Al", "As", "As", "As", "As", "Ga", "As", "Ga", "As", "Ga", "As", "Ga", "As", "Al", "Al", "Al", "Al", "As", "As", "As", "As", "Ga", "As", "Ga", "As", "Ga", "As", "Ga", "As", "Al", "Al", "Al", "Al", "As", "As", "As", "As", "Ga", "As", "Ga", "As", "Ga", "As", "Ga", "As", "Al", "Al", "Al", "Al", "As", "As", "As", "As", "Ga", "As", "Ga", "As", "Ga", "As", "Ga", "As", "As", "As", "As", "As", "Al", "Al", "Al", "Al", "Ga", "Ga", "As", "Ga", "Ga", "As", "As", "As", "As", "As", "Al", "As", "As", "Al", "Al", "Al", "Ga", "Ga", "Ga", "Ga", "As", "As", "As", "As", "As", "Ti", "Ti", "Ti", "Ti", "Al", "Al", "Ti", "Ti", "Al", "Al", "Al", "Al", "Al", "Al", "Al", "Ti", "Ti", "Al", "Al", "Ti", "Ti", "Al", "Ti", "Ti", "Al", "Al", "Al", "Al", "Al", "Al", "Al", "Al", "Al", "Al", "Al", "Al", "Ti", "Ti", "Ti", "Ti", "Ti", "Ti", "Al", "Al", "Al", "Al", "Al", "Al", "Al", "Al", "Al", "Al", "Al", "Al", "Ti", "Ti", "Ti", "Ti", "Ti", "Ti"], "cartesian_positions_angstrom": [[5.507, 3.587, -18.268], [1.493, 3.587, -18.268], [7.501, 1.692, -18.271], [3.487, 1.692, -18.272], [1.487, 11.136, -18.226], [5.502, 11.136, -18.226], [3.516, 5.479, -18.198], [7.531, 5.479, -18.197], [3.502, 9.255, -18.152], [7.516, 9.255, -18.152], [1.515, 7.366, -18.135], [5.529, 7.366, -18.135], [3.488, 3.555, -16.363], [7.502, 3.555, -16.362], [3.465, 11.23, -16.267], [7.48, 11.23, -16.266], [1.466, 1.74, -16.24], [5.48, 1.74, -16.24], [3.599, 7.307, -16.152], [7.614, 7.307, -16.151], [5.532, 5.316, -16.133], [1.518, 5.316, -16.133], [1.446, 9.328, -16.098], [5.46, 9.327, -16.097], [7.385, 9.446, -14.4], [3.37, 9.446, -14.4], [3.321, 1.808, -14.303], [7.335, 1.808, -14.302], [3.542, 5.135, -14.244], [7.556, 5.135, -14.244], [5.773, 7.19, -14.16], [1.758, 7.191, -14.16], [5.288, 11.397, -13.985], [1.274, 11.398, -13.985], [1.992, 2.74, -12.202], [6.007, 2.741, -12.201], [6.069, 8.49, -12.016], [2.054, 8.49, -12.016], [3.996, 4.214, -12.032], [8.011, 4.214, -12.032], [0.1, 9.978, -12.016], [4.114, 9.978, -12.016], [1.971, 1.43, -10.094], [5.985, 1.43, -10.094], [6.064, 7.062, -10.04], [2.05, 7.062, -10.04], [4.049, 5.644, -10.047], [0.034, 5.645, -10.047], [7.991, 11.373, -9.946], [3.976, 11.373, -9.946], [2.013, 2.835, -8.035], [6.028, 2.835, -8.035], [2.009, 8.482, -8.027], [6.024, 8.482, -8.028], [4.024, 4.238, -8.038], [0.01, 4.238, -8.038], [8.026, 9.888, -8.017], [4.011, 9.888, -8.017], [8.029, 0.0, -6.022], [6.022, 7.089, -6.022], [8.029, 5.667, -6.022], [6.022, 1.422, -6.022], [4.015, 0.0, -6.022], [2.007, 7.089, -6.022], [4.015, 5.667, -6.022], [2.007, 1.422, -6.022], [6.022, 8.5, -4.015], [6.022, 2.833, -4.015], [2.007, 8.5, -4.015], [2.007, 2.833, -4.015], [8.029, 9.911, -4.015], [8.029, 4.245, -4.015], [4.015, 9.911, -4.015], [4.015, 4.245, -4.015], [8.029, 0.0, -2.007], [6.022, 7.089, -2.007], [8.029, 5.667, -2.007], [6.022, 1.422, -2.007], [4.015, 0.0, -2.007], [2.007, 7.089, -2.007], [4.015, 5.667, -2.007], [2.007, 1.422, -2.007], [6.022, 8.5, 0.0], [6.022, 2.833, 0.0], [2.007, 8.5, 0.0], [2.007, 2.833, 0.0], [8.029, 9.911, 0.0], [8.029, 4.245, 0.0], [4.015, 9.911, 0.0], [4.015, 4.245, 0.0], [8.029, 0.0, 2.007], [6.022, 7.089, 2.007], [8.029, 5.667, 2.007], [6.022, 1.422, 2.007], [4.015, 0.0, 2.007], [2.007, 7.089, 2.007], [4.015, 5.667, 2.007], [2.007, 1.422, 2.007], [6.022, 8.5, 4.015], [6.022, 2.833, 4.015], [2.007, 8.5, 4.015], [2.007, 2.833, 4.015], [8.029, 9.911, 4.015], [8.029, 4.245, 4.015], [4.015, 9.911, 4.015], [4.015, 4.245, 4.015], [8.029, 0.0, 6.022], [6.022, 7.089, 6.022], [8.029, 5.667, 6.022], [6.022, 1.422, 6.022], [4.015, 0.0, 6.022], [2.007, 7.089, 6.022], [4.015, 5.667, 6.022], [2.007, 1.422, 6.022], [4.025, 4.194, 8.004], [8.014, 4.195, 8.005], [8.026, 9.931, 8.035], [4.011, 9.933, 8.038], [2.003, 8.536, 7.995], [6.018, 8.532, 8.01], [2.005, 2.791, 8.069], [6.02, 2.769, 8.072], [4.04, 5.721, 9.89], [7.992, 5.724, 9.891], [2.003, 7.048, 9.931], [0.008, 11.285, 10.082], [3.998, 11.288, 10.084], [6.016, 7.153, 10.033], [2.002, 1.388, 10.154], [6.02, 1.364, 10.164], [4.02, 4.345, 11.876], [8.016, 4.347, 11.877], [2.001, 3.012, 12.005], [0.057, 9.75, 12.04], [3.948, 9.754, 12.043], [6.017, 2.976, 12.027], [2.003, 8.26, 12.007], [6.016, 8.393, 12.169], [0.61, 10.941, 14.107], [3.415, 10.96, 14.108], [3.994, 5.244, 14.138], [0.016, 5.247, 14.138], [6.016, 6.98, 14.253], [2.006, 7.109, 14.242], [1.999, 2.846, 14.506], [6.016, 2.87, 14.531], [6.02, 10.479, 14.701], [2.004, 0.792, 15.972], [2.0, 4.974, 16.024], [6.014, 4.95, 16.057], [6.01, 1.066, 16.24], [3.972, 2.938, 16.287], [0.026, 2.935, 16.288], [1.998, 8.684, 16.258], [6.016, 8.572, 16.272], [3.982, 6.824, 16.486], [0.017, 6.822, 16.486], [7.987, 10.46, 16.566], [4.04, 10.454, 16.569], [2.0, 2.948, 18.184], [6.014, 2.993, 18.235], [2.0, 6.729, 18.279], [3.994, 4.819, 18.375], [0.008, 4.818, 18.376], [6.015, 6.703, 18.289], [1.999, 10.54, 18.318], [4.018, 1.105, 18.425], [8.012, 1.106, 18.426], [6.015, 10.524, 18.371], [8.026, 8.619, 18.52], [4.007, 8.619, 18.521], [4.012, 2.968, 20.343], [4.006, 10.539, 20.388], [4.01, 6.708, 20.372], [8.022, 2.968, 20.343], [8.027, 10.538, 20.388], [8.024, 6.708, 20.372], [2.002, 4.836, 20.342], [2.001, 1.089, 20.355], [2.002, 8.626, 20.4], [6.016, 4.84, 20.353], [6.016, 1.092, 20.374], [6.017, 8.618, 20.402], [4.008, 4.827, 22.266], [4.008, 1.093, 22.274], [4.009, 8.627, 22.274], [8.027, 4.827, 22.266], [8.027, 1.093, 22.275], [8.026, 8.627, 22.274], [2.002, 2.954, 22.481], [2.003, 10.544, 22.492], [2.002, 6.719, 22.471], [6.017, 2.956, 22.484], [6.018, 10.543, 22.49], [6.016, 6.718, 22.475], [4.012, 2.948, 24.382], [4.014, 10.545, 24.365], [4.008, 6.725, 24.333], [8.026, 2.948, 24.382], [8.028, 10.545, 24.366], [8.023, 6.725, 24.333], [2.003, 4.824, 24.552], [2.01, 1.087, 24.615], [2.005, 8.637, 24.537], [6.017, 4.824, 24.553], [6.024, 1.086, 24.617], [6.02, 8.638, 24.538]]}, "structure_relaxed_in_r2scan": {"lattice_angstrom": [[8.029, 0.0, 0.0], [0.0, 11.333, 0.0], [-1.508, 5.028, 44.709]], "species": ["Al", "Al", "Al", "Al", "Al", "Al", "Al", "Al", "Al", "Al", "Al", "Al", "Ti", "Ti", "Ti", "Ti", "Al", "Al", "Ti", "Ti", "Al", "Al", "Al", "Al", "Ga", "Ga", "As", "As", "Ga", "Ga", "As", "As", "Ti", "Ti", "Al", "Al", "Al", "Al", "As", "As", "As", "As", "As", "As", "As", "As", "Ga", "Ga", "Ga", "Ga", "Al", "Al", "Al", "Al", "As", "As", "As", "As", "Ga", "As", "Ga", "As", "Ga", "As", "Ga", "As", "Al", "Al", "Al", "Al", "As", "As", "As", "As", "Ga", "As", "Ga", "As", "Ga", "As", "Ga", "As", "Al", "Al", "Al", "Al", "As", "As", "As", "As", "Ga", "As", "Ga", "As", "Ga", "As", "Ga", "As", "Al", "Al", "Al", "Al", "As", "As", "As", "As", "Ga", "As", "Ga", "As", "Ga", "As", "Ga", "As", "As", "As", "As", "As", "Al", "Al", "Al", "Al", "Ga", "Ga", "As", "Ga", "Ga", "As", "As", "As", "As", "As", "Al", "As", "As", "Al", "Al", "Al", "Ga", "Ga", "Ga", "Ga", "As", "As", "As", "As", "As", "Ti", "Ti", "Ti", "Ti", "Al", "Al", "Ti", "Ti", "Al", "Al", "Al", "Al", "Al", "Al", "Al", "Ti", "Ti", "Al", "Al", "Ti", "Ti", "Al", "Ti", "Ti", "Al", "Al", "Al", "Al", "Al", "Al", "Al", "Al", "Al", "Al", "Al", "Al", "Ti", "Ti", "Ti", "Ti", "Ti", "Ti", "Al", "Al", "Al", "Al", "Al", "Al", "Al", "Al", "Al", "Al", "Al", "Al", "Ti", "Ti", "Ti", "Ti", "Ti", "Ti"], "cartesian_positions_angstrom": [[5.516, 3.592, -18.26], [1.503, 3.592, -18.26], [7.515, 1.693, -18.28], [3.5, 1.693, -18.28], [1.499, 11.132, -18.225], [5.513, 11.132, -18.225], [3.527, 5.473, -18.185], [7.542, 5.472, -18.184], [3.518, 9.246, -18.139], [7.533, 9.246, -18.14], [1.52, 7.357, -18.121], [5.535, 7.357, -18.122], [3.498, 3.531, -16.361], [7.511, 3.531, -16.362], [3.504, 11.237, -16.299], [7.518, 11.237, -16.299], [1.488, 1.734, -16.221], [5.501, 1.733, -16.221], [3.59, 7.308, -16.14], [7.603, 7.309, -16.142], [5.536, 5.303, -16.126], [1.523, 5.303, -16.125], [1.464, 9.346, -16.067], [5.478, 9.347, -16.067], [7.423, 9.46, -14.406], [3.41, 9.459, -14.406], [3.388, 1.774, -14.323], [7.4, 1.775, -14.324], [3.54, 5.138, -14.245], [7.555, 5.141, -14.244], [5.784, 7.131, -14.123], [1.767, 7.132, -14.124], [5.39, 11.405, -13.986], [1.377, 11.407, -13.987], [1.873, 2.667, -12.254], [5.888, 2.668, -12.255], [6.074, 8.522, -12.038], [2.058, 8.521, -12.038], [3.899, 4.173, -12.036], [7.914, 4.173, -12.036], [0.114, 10.003, -11.982], [4.128, 10.002, -11.982], [1.951, 1.456, -10.07], [5.966, 1.456, -10.07], [6.042, 7.07, -10.062], [2.027, 7.069, -10.062], [4.022, 5.645, -10.077], [0.007, 5.645, -10.077], [7.971, 11.402, -9.934], [3.956, 11.402, -9.934], [2.006, 2.851, -8.036], [6.021, 2.851, -8.036], [1.996, 8.48, -8.045], [6.011, 8.48, -8.045], [4.017, 4.259, -8.036], [0.003, 4.259, -8.036], [8.014, 9.896, -8.011], [3.999, 9.896, -8.011], [8.029, 0.0, -6.022], [6.022, 7.089, -6.022], [8.029, 5.667, -6.022], [6.022, 1.422, -6.022], [4.015, 0.0, -6.022], [2.007, 7.089, -6.022], [4.015, 5.667, -6.022], [2.007, 1.422, -6.022], [6.022, 8.5, -4.015], [6.022, 2.833, -4.015], [2.007, 8.5, -4.015], [2.007, 2.833, -4.015], [8.029, 9.911, -4.015], [8.029, 4.245, -4.015], [4.015, 9.911, -4.015], [4.015, 4.245, -4.015], [8.029, 0.0, -2.007], [6.022, 7.089, -2.007], [8.029, 5.667, -2.007], [6.022, 1.422, -2.007], [4.015, 0.0, -2.007], [2.007, 7.089, -2.007], [4.015, 5.667, -2.007], [2.007, 1.422, -2.007], [6.022, 8.5, 0.0], [6.022, 2.833, 0.0], [2.007, 8.5, 0.0], [2.007, 2.833, 0.0], [8.029, 9.911, 0.0], [8.029, 4.245, 0.0], [4.015, 9.911, 0.0], [4.015, 4.245, 0.0], [8.029, 0.0, 2.007], [6.022, 7.089, 2.007], [8.029, 5.667, 2.007], [6.022, 1.422, 2.007], [4.015, 0.0, 2.007], [2.007, 7.089, 2.007], [4.015, 5.667, 2.007], [2.007, 1.422, 2.007], [6.022, 8.5, 4.015], [6.022, 2.833, 4.015], [2.007, 8.5, 4.015], [2.007, 2.833, 4.015], [8.029, 9.911, 4.015], [8.029, 4.245, 4.015], [4.015, 9.911, 4.015], [4.015, 4.245, 4.015], [8.029, 0.0, 6.022], [6.022, 7.089, 6.022], [8.029, 5.667, 6.022], [6.022, 1.422, 6.022], [4.015, 0.0, 6.022], [2.007, 7.089, 6.022], [4.015, 5.667, 6.022], [2.007, 1.422, 6.022], [4.025, 4.2, 7.99], [8.015, 4.2, 7.991], [8.026, 9.948, 8.035], [4.015, 9.948, 8.035], [2.006, 8.547, 7.991], [6.02, 8.539, 8.011], [2.006, 2.8, 8.077], [6.021, 2.775, 8.08], [4.039, 5.707, 9.898], [8.0, 5.708, 9.898], [2.006, 7.044, 9.894], [0.011, 11.315, 10.087], [3.998, 11.316, 10.087], [6.019, 7.14, 10.005], [2.004, 1.416, 10.161], [6.02, 1.394, 10.171], [4.005, 4.344, 11.887], [8.028, 4.347, 11.888], [2.001, 3.008, 12.068], [0.058, 9.79, 12.016], [3.953, 9.793, 12.018], [6.018, 3.01, 12.058], [2.006, 8.309, 11.945], [6.019, 8.436, 12.111], [0.644, 11.01, 14.079], [3.378, 11.023, 14.079], [3.974, 5.504, 14.048], [0.016, 5.51, 14.05], [6.003, 7.012, 14.105], [1.995, 7.187, 14.136], [2.0, 2.879, 14.58], [6.018, 2.916, 14.576], [6.024, 10.435, 14.704], [2.006, 0.78, 16.001], [2.004, 5.057, 15.996], [6.021, 5.047, 16.028], [6.015, 1.045, 16.209], [3.976, 2.976, 16.299], [0.03, 2.974, 16.3], [2.001, 8.608, 16.258], [6.02, 8.469, 16.225], [3.985, 6.79, 16.58], [0.021, 6.787, 16.583], [7.978, 10.386, 16.527], [4.058, 10.383, 16.527], [2.004, 2.948, 18.171], [6.018, 2.979, 18.21], [2.004, 6.712, 18.321], [3.993, 4.812, 18.448], [0.015, 4.81, 18.45], [6.019, 6.694, 18.321], [2.004, 10.495, 18.327], [4.013, 1.06, 18.4], [8.025, 1.06, 18.4], [6.018, 10.486, 18.371], [8.026, 8.613, 18.567], [4.012, 8.611, 18.566], [4.013, 2.936, 20.354], [4.008, 10.522, 20.412], [4.009, 6.701, 20.417], [8.025, 2.935, 20.355], [8.029, 10.522, 20.413], [8.027, 6.701, 20.418], [2.004, 4.806, 20.377], [2.004, 1.073, 20.365], [2.005, 8.612, 20.44], [6.019, 4.81, 20.379], [6.018, 1.073, 20.383], [6.02, 8.608, 20.441], [4.012, 4.798, 22.282], [4.01, 1.077, 22.302], [4.01, 8.62, 22.322], [8.025, 4.798, 22.282], [8.027, 1.077, 22.303], [8.029, 8.62, 22.322], [2.004, 2.93, 22.514], [2.006, 10.536, 22.52], [2.004, 6.698, 22.501], [6.018, 2.929, 22.509], [6.02, 10.536, 22.518], [6.019, 6.7, 22.5], [4.013, 2.932, 24.41], [4.013, 10.535, 24.401], [4.01, 6.699, 24.352], [8.029, 2.932, 24.41], [8.031, 10.535, 24.401], [8.024, 6.699, 24.352], [2.002, 4.799, 24.59], [2.008, 1.072, 24.657], [2.007, 8.626, 24.56], [6.016, 4.799, 24.589], [6.024, 1.07, 24.659], [6.021, 8.627, 24.558]]}}], "notes_on_the_results": {"notes": ["the search could add or remove atoms at the chemical potentials given, as if from a reservoir, and the interface energy includes what that gained; had the two crystals been their only source, with pure elements left over or the alloy's proportions shifted, the same cells would give 1.13 J/m², or less if those elements reacted in turn"]}, "run_times": ["structure search with the learned potential PET-MAD, 5 runs (203 to 219 atoms): 889 to 1,183 s each on 16 vCPUs (AMD EPYC).", "r²SCAN relaxation in our DFT code, 2 runs (217 to 219 atoms): 219 to 311 s each on 60 vCPUs (Intel Xeon).", "r²SCAN single point in our DFT code (217 atoms): 247 s on 60 vCPUs (AMD EPYC).", "r²SCAN relaxation in our DFT code, 2 runs (203 to 207 atoms): 380 to 420 s each on 16 vCPUs (AMD EPYC).", "r²SCAN single point in our DFT code, 3 runs (203 to 219 atoms): 126 to 247 s each on 60 vCPUs (AMD EPYC, Intel Xeon)."]}